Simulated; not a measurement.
{"series": "The ions of MCp(PMe3), in the gas", "what_changes": "the central atom, M", "about": "These values are gathered from the members' own records, and the series may have further members that aren't given here. A pair of members is compared in the methods that have both. The methods disagree on it if two put it in opposite orders, each by more than any stated margin, and it's otherwise too close to tell if one is within that margin. Signs are counted likewise. A percentage is null where the mean size is within the margin. Agreement between methods doesn't show that they're right.", "quantities": [{"quantity": "the vertical ionisation energy, in eV", "methods_and_checks": ["Single points in PySCF, in a triple-zeta basis with diffuse functions (quadruple zeta for CCSD(T)), on ωB97X-D3(BJ) structures, with a shared spin–orbit shift and, unless the value is vertical, zero-point energy. A member may never have been made. The check that follows covers only the members that are marked as within it. On 24 measured vertical ionisation energies of transition metals' compounds (d⁰ and d¹⁰ halides and oxides, metallocenes and two carbonyls), ωB97M-V is off by a mean of 0.22 eV (2.3%), which passes the limit of 5% that was set beforehand, as do its trends."], "members": [{"member": "CoCp(PMe3)", "ωB97M-V": 5.99, "PBE0-D3(BJ)": 5.88, "r²SCAN-D4": 6.09, "B2GP-PLYP-D3(BJ)": 6.44}, {"member": "RhCp(PMe3)", "note": "The singlet of RhCp(PMe3) lies too close to its triplet to be sure of its spin.", "ωB97M-V": 5.98, "PBE0-D3(BJ)": 5.95, "r²SCAN-D4": 5.97, "B2GP-PLYP-D3(BJ)": 5.92}, {"member": "IrCp(PMe3)", "ωB97M-V": 5.97, "PBE0-D3(BJ)": 5.96, "r²SCAN-D4": 6.05, "B2GP-PLYP-D3(BJ)": 5.97}, {"member": "CuCp(PMe3)", "ωB97M-V": 7.02, "PBE0-D3(BJ)": 6.89, "r²SCAN-D4": 6.84, "B2GP-PLYP-D3(BJ)": 7.06}], "agreement": {"margin": 0.05, "all methods": {"on_each_member's_sign": {"agree": 4, "disagree": 0}, "on_each_pair's_order": {"agree": 3, "disagree": 2, "too_close_to_tell": 1}}, "PBE0-D3(BJ) against ωB97M-V": {"on_each_member's_sign": {"agree": 4, "disagree": 0}, "on_each_pair's_order": {"agree": 3, "disagree": 0, "too_close_to_tell": 3}, "mean_difference": -0.07, "mean_absolute_difference_as_percent_of_the_mean_size": 1.1, "mean_absolute_difference_in_changes_between_members_as_percent_of_their_mean_size": 13.9}, "r²SCAN-D4 against ωB97M-V": {"on_each_member's_sign": {"agree": 4, "disagree": 0}, "on_each_pair's_order": {"agree": 3, "disagree": 0, "too_close_to_tell": 3}, "mean_difference": -0.0025, "mean_absolute_difference_as_percent_of_the_mean_size": 1.5, "mean_absolute_difference_in_changes_between_members_as_percent_of_their_mean_size": 29.4}, "B2GP-PLYP-D3(BJ) against ωB97M-V": {"on_each_member's_sign": {"agree": 4, "disagree": 0}, "on_each_pair's_order": {"agree": 3, "disagree": 0, "too_close_to_tell": 3}, "mean_difference": 0.107, "mean_absolute_difference_as_percent_of_the_mean_size": 2.2, "mean_absolute_difference_in_changes_between_members_as_percent_of_their_mean_size": 49.7}}}, {"quantity": "the adiabatic ionisation energy, in eV", "methods_and_checks": ["Single points in PySCF, in a triple-zeta basis with diffuse functions (quadruple zeta for CCSD(T)), on ωB97X-D3(BJ) structures, with a shared spin–orbit shift and, unless the value is vertical, zero-point energy. A member may never have been made. Each ion has the lowest form that any start reached. Other isomers weren't searched for, and may lie lower. The check that follows covers only the members that are marked as within it. On 23 measured adiabatic ionisation energies of transition metals' compounds (small oxides, carbonyls, Cp compounds and three monofluorides), ωB97M-V is off by a mean of 0.22 eV (2.9%), which passes the limit of 5% that was set beforehand, as do its trends."], "members": [{"member": "CoCp(PMe3)", "ωB97M-V": 5.8, "PBE0-D3(BJ)": 5.71, "r²SCAN-D4": 5.95, "B2GP-PLYP-D3(BJ)": 6.26}, {"member": "RhCp(PMe3)", "note": "The singlet of RhCp(PMe3) lies too close to its triplet to be sure of its spin.", "ωB97M-V": 5.67, "PBE0-D3(BJ)": 5.62, "r²SCAN-D4": 5.67, "B2GP-PLYP-D3(BJ)": 5.55}, {"member": "IrCp(PMe3)", "ωB97M-V": 5.75, "PBE0-D3(BJ)": 5.72, "r²SCAN-D4": 5.84, "B2GP-PLYP-D3(BJ)": 5.72}, {"member": "CuCp(PMe3)", "ωB97M-V": 6.82, "PBE0-D3(BJ)": 6.68, "r²SCAN-D4": 6.67, "B2GP-PLYP-D3(BJ)": 6.89}], "agreement": {"margin": 0.05, "all methods": {"on_each_member's_sign": {"agree": 4, "disagree": 0}, "on_each_pair's_order": {"agree": 5, "disagree": 0, "too_close_to_tell": 1}}, "PBE0-D3(BJ) against ωB97M-V": {"on_each_member's_sign": {"agree": 4, "disagree": 0}, "on_each_pair's_order": {"agree": 5, "disagree": 0, "too_close_to_tell": 1}, "mean_difference": -0.0775, "mean_absolute_difference_as_percent_of_the_mean_size": 1.3, "mean_absolute_difference_in_changes_between_members_as_percent_of_their_mean_size": 10.6}, "r²SCAN-D4 against ωB97M-V": {"on_each_member's_sign": {"agree": 4, "disagree": 0}, "on_each_pair's_order": {"agree": 5, "disagree": 0, "too_close_to_tell": 1}, "mean_difference": 0.0225, "mean_absolute_difference_as_percent_of_the_mean_size": 1.6, "mean_absolute_difference_in_changes_between_members_as_percent_of_their_mean_size": 28.3}, "B2GP-PLYP-D3(BJ) against ωB97M-V": {"on_each_member's_sign": {"agree": 4, "disagree": 0}, "on_each_pair's_order": {"agree": 5, "disagree": 0, "too_close_to_tell": 1}, "mean_difference": 0.095, "mean_absolute_difference_as_percent_of_the_mean_size": 2.8, "mean_absolute_difference_in_changes_between_members_as_percent_of_their_mean_size": 52.6}}}, {"quantity": "the adiabatic electron affinity, in eV", "methods_and_checks": ["Single points in PySCF, in a triple-zeta basis with diffuse functions (quadruple zeta for CCSD(T)), on ωB97X-D3(BJ) structures, with a shared spin–orbit shift and, unless the value is vertical, zero-point energy. A member may never have been made. Each ion has the lowest form that any start reached. Other isomers weren't searched for, and may lie lower. The check that follows covers only the members that are marked as within it. On 36 measured adiabatic electron affinities of transition metals' compounds (mostly oxides and carbonyls, with only two halides), ωB97M-V is off by a mean of 0.20 eV (9.8%), which passes the limit of 12% that was set beforehand, as do its trends."], "members": [{"member": "CoCp(PMe3)", "note": "In ωB97M-V the anion lies above the neutral and a free electron, so it's at best metastable. CoCp(PMe3)⁻ holds its electron so weakly that more diffuse functions might bind it markedly more. In the reference determinant of B2GP-PLYP-D3(BJ), CoCp(PMe3)⁻ is a mixture of spins (⟨S²⟩ is 1.77, against 0.75 for a pure doublet), which makes B2GP-PLYP-D3(BJ) less sure. Its own record has more doubts.", "ωB97M-V": -0.24, "PBE0-D3(BJ)": -0.25, "r²SCAN-D4": 0.15}, {"member": "RhCp(PMe3)", "note": "The singlet of RhCp(PMe3) lies too close to its triplet to be sure of its spin.", "ωB97M-V": 0.7, "PBE0-D3(BJ)": 0.65, "r²SCAN-D4": 0.78, "B2GP-PLYP-D3(BJ)": 1.04}, {"member": "IrCp(PMe3)", "ωB97M-V": 0.66, "PBE0-D3(BJ)": 0.65, "r²SCAN-D4": 0.72, "B2GP-PLYP-D3(BJ)": 0.95}, {"member": "CuCp(PMe3)", "note": "No form of CuCp(PMe3)⁻ was found that holds its electron and lies less than 1 eV above CuCp(PMe3), in ωB97X-D3(BJ) and without zero-point energy."}]}, {"quantity": "the peak of the total cross section for ionisation by electrons, in Å²", "methods_and_checks": ["The binary-encounter-Bethe (BEB) model, on PySCF's Hartree–Fock orbitals with its threshold moved to DFT's ionisation energy, or on G₀W₀'s levels from ωB97X-D3(BJ). Both have core potentials beyond Ne. On 1 measured peak cross section of a transition metal's compound, BEB on Hartree–Fock's levels is off by 0.30 Å² (2.0%), but that is too few to judge."], "members": [{"member": "CoCp(PMe3)", "BEB on Hartree–Fock's levels": 26.3, "BEB on G₀W₀'s levels": 31.0}, {"member": "RhCp(PMe3)", "note": "The singlet of RhCp(PMe3) lies too close to its triplet to be sure of its spin.", "BEB on Hartree–Fock's levels": 29.4, "BEB on G₀W₀'s levels": 35.2}, {"member": "IrCp(PMe3)", "BEB on Hartree–Fock's levels": 30.2, "BEB on G₀W₀'s levels": 36.1}, {"member": "CuCp(PMe3)", "BEB on Hartree–Fock's levels": 24.9, "BEB on G₀W₀'s levels": 29.5}], "agreement": {"BEB on G₀W₀'s levels against BEB on Hartree–Fock's levels": {"on_each_member's_sign": {"agree": 4, "disagree": 0}, "on_each_pair's_order": {"agree": 6, "disagree": 0}, "mean_difference": 5.25, "mean_absolute_difference_as_percent_of_the_mean_size": 19.0, "mean_absolute_difference_in_changes_between_members_as_percent_of_their_mean_size": 26.3}}}, {"quantity": "the mean static electronic polarisability, in Å³", "methods_and_checks": ["ωB97M-V without its VV10 term, in PySCF, with all electrons in x2c-TZVPPall and diffuse functions. The polarisability is the electronic part alone, from the dipole in small static fields. The check that follows covers only the members that are marked as within it. On 16 measured polarisabilities (of hydrides, halides, three metallocenes and OsO4), ωB97M-V is off by a mean of 0.31 Å³ (3.6%), which passes the limit of 6% that was set beforehand, as do its trends."], "members": [{"member": "CoCp(PMe3)", "ωB97M-V": 22.0}, {"member": "RhCp(PMe3)", "note": "The singlet of RhCp(PMe3) lies too close to its triplet to be sure of its spin.", "ωB97M-V": 23.7}, {"member": "IrCp(PMe3)", "ωB97M-V": 23.8}, {"member": "CuCp(PMe3)", "ωB97M-V": 21.5}]}]}